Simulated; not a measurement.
{"formula": "ZrTi2Pd9", "space_group": "P4/mmm", "property": "optical response and colour of a metal", "method": {"name": "r²SCAN", "program": "dft", "known_error": "In our tests on 21 metals, its reflectance near 633 nm missed the measured one by 4 percentage points in the median, but by 19 to 28 in copper, TiN and AuAl₂, and in an earlier test by 38 in VN."}, "notes": ["The spectrum is that of independent particles, without local fields or spin–orbit coupling. The free electrons' damping isn't calculated, but taken as 0.1 eV. The transitions between bands are smeared by 0.1 eV, and their lifetimes, which would smooth peaks and dips, are left out.", "A reflectance is a flat surface's at normal incidence, and the colour is that of its mirror reflection in daylight. They and ε are means over polarisations. The film is free-standing and has that mean ε, and the sunlight is AM1.5G. The sphere is far smaller than the wavelength, and a value for a range is a mean over photon energy. The dip is the lowest clear local minimum from 390 to 750 nm, and its place is only rough.", "The lowest plasmon is taken as the first energy at which ε₁ rises through zero with an ε₂ under 2, or under 5 if that zero is sharp. The strongest peak of energy loss can lie far higher. Over 8 eV ε₁ often grazes zero, so the plasmon can be many eV wide, and another zero could have counted. Its energy hasn't been tested against measurement."], "structure": {"cell": {"a": 3.932, "c": 11.766}, "sites": [["Zr", "1a", 0, 0, 0], ["Ti", "2g", 0, 0, 0.337], ["Pd", "1c", 0.5, 0.5, 0], ["Pd", "2e", 0, 0.5, 0.5], ["Pd", "2h", 0.5, 0.5, 0.3363], ["Pd", "4i", 0, 0.5, 0.1727]], "relaxed_in": "r²SCAN", "starting_structure": "a calculated one from the Alexandria database"}, "values": {"unscreened_plasma_energy_of_free_electrons_eV": 2.18, "least_unscreened_plasma_energy_over_polarisations_eV": 1.76, "polarisation_of_plasmon_and_onset": "across c", "lowest_plasmon_eV": 9.21, "interband_onset_eV": null, "reflectance_percent": {"450 nm": 59, "550 nm": 67, "633 nm": 65, "650 nm": 64}, "permittivity_at_633_nm": {"ε1": 12, "ε2": 50}, "dip_in_reflectance": {"wavelength_nm": 460, "reflectance_percent": 59}, "interband_ε2": {"0.5 eV": 16, "0.75 eV": 15, "1 eV": 21, "1.25 eV": 27, "1.5 eV": 43, "2 eV": 50, "3 eV": 27, "5 eV": 6.8}, "colour_CIELAB": {"L*": 85, "a*": -2, "b*": 5, "C*": 6}, "sunlight_absorbed_by_an_opaque_piece_percent": 40, "daylight_through_a_10_nm_film_percent": 9, "width_of_hyperbolic_range_eV": 0.0, "absorption_of_a_small_sphere_in_water_um2_per_um3": {"400 to 700 nm": 8.2, "700 to 1350 nm": 1.8}, "mean_interband_ε2_from_800_to_2500_nm": 24}, "ground_state": {"method": "r²SCAN", "program": "dft", "energy_above_hull_meV_per_atom": 16, "magnetic_order": "none"}, "notes_on_the_results": {"notes": ["The free electrons' plasma energy is 2.18 eV (2.4 across c and 1.8 along c). The plasmon is given for light polarised across c, where the crystal conducts best. That polarisation's ε₁ first rises through zero at 0.38 eV, but with an ε₂ of 31 that is too damped to count as a plasmon. The lowest zero that is sharp, or has little loss, is the plasmon at 9.21 eV.", "Up to 8 eV, the mean ε₂ of the transitions between bands has a local peak of 49 at 1.9 eV. For light polarised across c, the ε₂ of the transitions between bands is already over 1 at 0.3 eV, the lowest energy that is looked at, so no onset is given. A clear window, in which it stays under 1 just above the plasmon, is looked for only where the plasmon lies under 5 eV.", "The absorption of a small sphere of it in water has no strong, clear peak between 0.5 and 5 eV, but rises to 75 μm² per μm³ by 5 eV. The sphere's plasmon needs ε₁ near −3.5 and a small ε₂."]}, "run_times": {"this_property": ["r²SCAN single point with independent-particle optics (12 atoms, 324 k-points, 162-point k-mesh for the optics, 217 bands, k·p interpolation between the k-points): 2.2 min on 4 vCPUs (AMD EPYC)."]}}